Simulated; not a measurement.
{"formula": "Cs2CaRuH6", "space_group": "P-3m1", "property": "refractive index and optical absorption", "method": {"name": "r²SCAN by independent particles, moved to HSE06's gap, without excitons, local fields, phonons or spin–orbit coupling", "program": "dft", "known_error": "In our tests on 54 crystals with direct gaps over 1.2 eV, it missed the refractive index measured below the gap by 3% on average, while Abbe numbers were about a quarter too high, and absorption near the edge was often only half the measured."}, "notes": ["The onsets share the error of HSE06's gap. In our tests on 13 compounds of Ru, Rh or Os without moments, to which it gave under 2.3 eV, HSE06's gap was always wider than the measured one, by 0.35 eV on average.", "The remaining notes are on the crystal's structure and ground state.", "The gap in r²SCAN is typically 20 to 30% too narrow, by our tests."], "caution": "Some of these results are doubtful; see the notes after them.", "values": {"refractive_index_at_long_wavelengths": 1.82, "electronic_permittivity": 3.31, "refractive_index_at_589_nm": 1.89, "refractive_index_at_589_nm_by_polarisation": {"across c": 1.84, "along c": 1.98}, "birefringence_at_long_wavelengths": 0.113, "birefringence_at_589_nm": 0.137, "abbe_number": null, "onset_of_direct_absorption_at_1_per_μm_eV": 3.1, "onset_above_band_gap_eV": 0.65, "onset_of_direct_absorption_at_10_per_μm_eV": 4.49, "direct_absorption_at_589_nm_per_μm": 0, "efficiency_of_an_ideal_solar_cell_0.5_μm_thick_by_direct_absorption_percent": 3.3}, "structure": {"cell": {"a": 6.556, "c": 5.551}, "sites": [["Cs", "2d", "1/3", "2/3", 0.3371], ["Ca", "1a", 0, 0, 0], ["Ru", "1b", 0, 0, 0.5], ["H", "6i", 0.1268, 0.8732, 0.6782]], "relaxed_in": "r²SCAN", "starting_structure": "a calculated one from the Alexandria database"}, "ground_state": {"method": "r²SCAN", "program": "dft", "energy_above_hull_meV_per_atom": 68, "magnetic_order": "none"}, "notes_on_the_results": {"notes": ["Every transition is moved up by 0.88 eV, which makes the least direct gap 2.54 eV, as in HSE06. The band gap in HSE06 is 2.46 eV, and without phonons nothing is absorbed between the two.", "The transition across r²SCAN's least direct gap, at Γ, is forbidden or nearly so: its Kane energy 2|p|²/m is under 0.01 eV. The first transition at that point whose mean Kane energy is 1 eV or more lies 2.16 eV higher.", "Direct absorption that is under 1 per μm, but can still matter in a thick piece, begins at the least direct gap of 2.54 eV.", "The polarisations' onsets lie close together: their spread, from where one reaches 1 per μm to where all do, is 0.06 eV.", "Up to 10 eV, the mean ε₂, smoothed by 0.1 eV, has peaks of 0.95 at 3.5 eV and 4.3 at 5.7 eV.", "The mean index rises by 0.0643 from 656 to 486 nm, for an Abbe number of 13.8, which doesn't count, since the crystal absorbs at or near those wavelengths.", "Sunlight (AM1.5G) offers 6.8 mA/cm² above the band gap of 2.46 eV, of which a film 500 nm thick on a mirror, with no reflection at its front, absorbs 1.7 by direct transitions. With only the radiative loss of a perfect absorber with that gap, a film's efficiency would be 3.3%.", "Spin–orbit coupling, which is left out, narrows the band gap by 0.08 eV, and may move the onsets by as much."]}, "run_times": {"this_property": ["HSE06 single point (10 atoms, 48 k-points): 9 s on 16 vCPUs (Intel Xeon).", "r²SCAN single point with independent-particle optics (10 atoms, 5×5×5 k-mesh, 75 bands, k·p interpolation between the k-points): 20 s on 4 vCPUs (Intel Xeon).", "r²SCAN single point with independent-particle optics (10 atoms, 5×5×5 k-mesh, 1 k-point for the optics, 27 empty bands): 7 s on 4 vCPUs (Intel Xeon).", "Together these used 4.2 vCPU-minutes."]}}